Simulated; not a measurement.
{"formula": "SrCaSe2", "space_group": "P4/nmm", "property": "self-trapping of a carrier as a small polaron", "of": {"carrier": "hole"}, "method": {"name": "r²SCAN+rVV10 supercell at one k-point, searched from several distortions in PBEsol, with the carrier's self-interaction avoided by taking its energy from an orbital of the distorted, neutral cell and its forces from a run with a twentieth of it, and corrected for the cell's size", "program": "VASP 6.6.1, with our DFT code for the permittivities, and pydefect 0.10.1 for the correction", "known_error": "In 34 cases in oxides and halides, of which only three were free holes, it agreed with measurement on whether a carrier traps itself."}, "notes": ["A starting distortion around a single atom was calculated for Se, and for no other element.", "The remaining notes are on the crystal's structure and ground state.", "The gap in r²SCAN+rVV10 is typically 20 to 30% too narrow, by our tests."], "caution": "The crystal's structure or ground state is in some doubt; see the notes after the results.", "structure": {"origin_choice": 2, "cell": {"a": 4.31, "c": 12.135}, "sites": [["Sr", "2c", 0.25, 0.25, 0.1284], ["Ca", "2c", 0.25, 0.25, 0.6216], ["Se", "2c", 0.25, 0.25, 0.3809], ["Se", "2c", 0.25, 0.25, 0.8688]], "relaxed_in": "r²SCAN+rVV10", "starting_structure": "a calculated one from the Open Quantum Materials Database"}, "values": {"trapping_energy_eV": 0.0}, "ground_state": {"method": "r²SCAN+rVV10", "program": "our DFT code", "energy_above_hull_meV_per_atom": 20, "magnetic_order": "none"}, "notes_on_the_results": {"notes": ["The supercell has 48 atoms, and its images lie 9.6 Å apart. In that cell, at one mean-value k-point, away from Γ, VASP relaxed four starting distortions with PBEsol, and then with r²SCAN+rVV10 the two lowest that stayed localised and the likeliest that didn't. In r²SCAN+rVV10, at that k-point, the undistorted cell's highest filled orbital is 93% on Se, counting only what lies within spheres about the atoms.", "No self-trapped hole was found. Held on a single Se (one with 5 Ca and 1 Sr neighbours), it costs 0.24 eV more than a free hole at the valence-band top, and is on the verge of spreading out. So the trapping energy is given as 0. A large polaron, wider than the cell, isn't ruled out.", "The remaining notes are on the crystal's structure and ground state.", "Another structure of this formula, one from Alexandria in space group R-3m, lies 10 meV per atom below the crystal."]}, "run_times": {"this_property": ["Our DFT code, r²SCAN single point, 2 runs (8 atoms): 6 s (50 k-points) and 8 s (243 k-points) on 4 vCPUs (AMD EPYC).", "Our DFT code, r²SCAN single point with band energies, 3 runs (8 atoms, 50 k-points): from 6 s (bands at 5 k-points) to 13 s (bands at 40 k-points) on 4 vCPUs (AMD EPYC), summing to 27 s.", "Our DFT code, r²SCAN DFPT Γ-point phonons, permittivity and Born charges with their ground state (8 atoms, 100 k-points, further k-points of its own for the field's response): 31 s on 16 vCPUs (AMD EPYC).", "pydefect, finite-size charge corrections, 7 runs: 2 to 3 s each on 4 vCPUs, summing to 19 s."]}}